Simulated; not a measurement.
{"formula": "TlCu2IBr2", "space_group": "P2_1/m", "property": "refractive index and optical absorption", "method": {"name": "r²SCAN+rVV10 by independent particles, moved to HSE06's gap, without excitons, local fields, phonons or spin–orbit coupling", "program": "dft", "known_error": "In our tests on 54 crystals with direct gaps over 1.2 eV, it missed the refractive index measured below the gap by 3% on average, while Abbe numbers were about a quarter too high, and absorption near the edge was often only half the measured."}, "notes": ["If p, d or f levels of Tl and I form a band edge, spin–orbit coupling mixes them, which can brighten a weak or forbidden transition, though not one that parity forbids, and can shrink the spread between polarisations.", "The onsets share the error of HSE06's gap. In our tests on ten halides of Tl or Pb, HSE06 without spin–orbit coupling missed the measured gap by 0.3 eV on average, either way.", "In our tests on five halides of Tl or Pb, HSE06's gap with the coupling was 0.4 to 1.0 eV narrower than the measured one.", "Coordinates of k are in the reciprocal axes of the conventional cell.", "The remaining notes are on the crystal's structure and ground state.", "r²SCAN binds monovalent Cu in halides too weakly against divalent Cu and the metal, by 0.3 to 0.5 eV for each Cu atom in our tests against measurement. So it makes the real CuCl, CuBr and CuI unstable, and halides with less Cu too stable.", "r²SCAN+rVV10 puts Cu's and Ag's filled d levels too high, so such a compound's gap is typically 1 to 2 eV too narrow, and can close.", "With spin–orbit coupling a gap in r²SCAN+rVV10 is usually too narrow, so it needn't be nearer the real one than the gap without."], "caution": "Some of these results are doubtful; see the notes after them.", "structure": {"cell": {"a": 7.751, "b": 5.333, "c": 8.281, "beta": 110.07}, "sites": [["Tl", "2e", 0.1695, 0.25, 0.3481], ["Cu", "4f", 0.3929, 0.5003, 0.8438], ["I", "2e", 0.7051, 0.25, 0.9226], ["Br", "2e", 0.1061, 0.25, 0.7132], ["Br", "2e", 0.6142, 0.25, 0.4103]], "relaxed_in": "r²SCAN+rVV10", "starting_structure": "a calculated one, made by putting other elements into a structure from the Materials Project or the Crystallography Open Database and relaxing it with the learned potential PET-OMat"}, "values": {"refractive_index_at_long_wavelengths": 2.26, "electronic_permittivity": 5.09, "refractive_index_at_589_nm": 2.37, "refractive_index_at_589_nm_by_polarisation": {"at 38° from c": 2.33, "along b": 2.37, "at 18° from a": 2.4}, "birefringence_at_long_wavelengths": 0.057, "birefringence_at_589_nm": 0.071, "abbe_number": 15, "onset_of_direct_absorption_at_1_per_μm_eV": 3.58, "onset_above_band_gap_eV": 0.44, "onset_of_direct_absorption_at_10_per_μm_eV": 3.83, "direct_absorption_at_589_nm_per_μm": 0, "efficiency_of_an_ideal_solar_cell_0.5_μm_thick_by_direct_absorption_percent": 1.1}, "ground_state": {"method": "r²SCAN+rVV10", "program": "dft", "energy_above_hull_meV_per_atom": 5, "magnetic_order": "none"}, "notes_on_the_results": {"notes": ["Every transition is moved up by 0.97 eV, which makes the least direct gap 3.31 eV, as in HSE06. The band gap in HSE06 is 3.14 eV, and without phonons nothing is absorbed between the two.", "The transition across r²SCAN+rVV10's least direct gap, at the zone-boundary point k = (0, 0, 0.5), is weak: its Kane energy 2|p|²/m is 0.21 eV, as a mean over polarisations. The first transition at that point whose mean Kane energy is 1 eV or more lies 1.41 eV higher.", "Some polarisation reaches 1 per μm at 3.47 eV, and at 3.70 eV all of them do, a spread of 0.23 eV. The first polarisation lies at 44° from a and the last at 5° from a, 50° apart.", "Up to 10 eV, the mean ε₂, smoothed by 0.1 eV, has peaks of 5.2 at 5.2 eV and 8.1 at 7.6 eV.", "Sunlight (AM1.5G) offers 1.2 mA/cm² above the band gap of 3.14 eV, of which a film 500 nm thick on a mirror, with no reflection at its front, absorbs 0.4 by direct transitions. With only the radiative loss of a perfect absorber with that gap, a film's efficiency would be 1.1%.", "Spin–orbit coupling, which is left out, narrows the least direct gap by 0.22 eV, and may move the onsets by as much."]}, "run_times": {"this_property": ["HSE06 single point with band energies (12 atoms, 45 k-points, bands at 11 k-points): 45 s on 16 vCPUs (Intel Xeon).", "r²SCAN+rVV10 single point with independent-particle optics (12 atoms, 48 k-points, 140 bands, k·p interpolation between the k-points): 2.0 min on 4 vCPUs (Intel Xeon).", "r²SCAN+rVV10 single point with independent-particle optics (12 atoms, 48 k-points, 1 k-point for the optics, 22 empty bands): 55 s on 4 vCPUs (Intel Xeon).", "Together these used 24 vCPU-minutes."]}}